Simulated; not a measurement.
{"formula": "Ag3PO4", "space_group": "P-43n", "property": "relaxed structure and ground state", "method": {"name": "HSEsol", "program": "dft", "in_general": "The crystal is relaxed with density functional theory in a plane-wave PAW code, using HSEsol, a hybrid of PBEsol with a quarter of exact exchange at short range, with spin. DFT starts from a learned potential's guess (PET-MAD or PET-OMat) where that lies near the starting structure, and from the starting structure too where the guess goes far. A few collinear magnetic orders are tried wherever a moment survives, and the relaxation keeps the starting symmetry unless such an order lowers it. All this is at 0 K, for perfectly ordered crystals, without zero-point energy, spin–orbit coupling, a Hubbard U or long-range dispersion forces. Here r²SCAN relaxes each crystal first and searches its magnetic orders. HSEsol then relaxes it again on a coarser k-mesh, and its energy is corrected to the usual mesh by the change that r²SCAN shows between the two. In HSE06, where we tested it, that leaves an error of about 2 meV per atom in an insulator, and up to 20 in a metal. Where both functionals give a crystal no moments and a gap of over 0.15 eV, and r²SCAN shows that the coarser mesh displaces its structure, that is corrected in the same way.", "caveats": ["HSEsol keeps HSE06's screening length, which HSE06's authors chose partly by its agreement with 13 solids' measured band gaps, and this crystal may have been among them."]}, "structure": {"cell": {"a": 5.969}, "sites": [["Ag", "6c", 0.25, 0.5, 0], ["P", "2a", 0, 0, 0], ["O", "8e", 0.1492, 0.1492, 0.1492]], "relaxed_in": "HSEsol", "starting_structure": "a measured one from the Crystallography Open Database", "before_relaxation": {"space_group": "P-43n", "cell": {"a": 6.026}, "sites": [["Ag", "6c", 0.25, 0.5, 0], ["P", "2a", 0, 0, 0], ["O", "8e", 0.1486, 0.1486, 0.1486]]}}, "values": {"volume_Å3_per_atom": 13.29, "density_g_per_cm3": 6.54, "formation_energy_eV_per_atom": -1.173, "band_gap_eV": 1.69, "least_direct_gap_eV": 1.83, "magnetic_order": "none"}, "measured": ["Measured at an unlisted temperature: a = 6.026 Å (Masse et al., Zeitschrift für Kristallographie 144, 76, 1976; COD 1007043). The relaxed volume is 2.8% smaller. In the measured cell, the relaxed fractional coordinates put every atom within 0.01 Å of its measured place."], "notes_on_the_results": {"notes": ["Relaxed Ag₃PO₄: space group P-43n, 16 atoms in the primitive cell, 13.29 Å³ per atom, 6.54 g/cm³", "Neighbours: Ag has 4 O at 2.35 Å and 2 Ag at 2.98 Å [AgO₄, with angles of 94 and 150°]. P has 4 O at 1.54 Å. O has 1 P at 1.54 Å and 3 Ag at 2.35 Å.", "Formation energy: −1.173 eV per atom, from fcc Ag (space group Fm-3m), black P (space group Cmce; measured enthalpies usually start from red P or else from white P, which lies higher) and O₂ molecules.", "Magnetism: no moments. No lower state with moments came from a search in r²SCAN, or from a start with high spins in HSEsol.", "r²SCAN had relaxed the crystal to 13.63 Å³ per atom.", "Band gap (HSEsol): 1.69 eV, indirect, from M to Γ. The least direct gap is 1.83 eV, at Γ. On this structure r²SCAN's gap is 0.62 eV, and its least direct gap is 0.74 eV."]}, "run_times": {"this_calculation": ["r²SCAN single point, 6 runs (16 atoms): from 8 s (54 k-points, light settings) to 43 s (256 k-points) on 4 vCPUs, summing to 1.9 min.", "r²SCAN relaxation (16 atoms, 5×5×5 k-mesh, 6 steps): 10 s on 4 vCPUs (AMD EPYC 9R45).", "HSEsol single point, 4 runs (16 atoms, 54 k-points): from 33 s to 2.1 min (spin-polarised) on 16 vCPUs (Intel Xeon), summing to 4.6 min.", "PBEsol+U single point (16 atoms, 3×3×3 k-mesh, spin-polarised): 5 s on 4 vCPUs (Intel Xeon 6975P-C).", "HSEsol relaxation (16 atoms, 54 k-points, 5 steps): 2.9 min on 16 vCPUs (Intel Xeon).", "r²SCAN single point with band energies, 4 runs (16 atoms, 108 k-points): from 17 s (bands at 12 k-points) to 41 s (bands at 51 k-points) on 4 vCPUs (Intel Xeon), summing to 1.9 min.", "HSEsol single point with band energies (16 atoms, 5×5×5 k-mesh, bands at 1 k-point): 49 s on 16 vCPUs (Intel Xeon).", "Together these used 2.5 vCPU-hours."]}}